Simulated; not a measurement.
{"formula": "Ba5In4Te4S7", "space_group": "Imm2", "property": "band gap", "method": {"name": "HSE06, without phonons or spin–orbit coupling, but for the values that name the coupling", "program": "dft", "known_error": "In our tests on 150 semiconductors to which it gave 1 to 4 eV, HSE06 missed the measured gap by 0.3 eV on average, and was up to about 1 eV too narrow in ionic ones."}, "notes": ["The change that spin–orbit coupling makes to the gap is from HSE06 made self-consistent with it.", "In our tests on 16 gaps under 4 eV, HSE06 with the coupling was 0.2 eV narrower than measured on average, and it can be 1 eV narrower in an ionic crystal.", "Coordinates of k are in the reciprocal axes of the conventional cell."], "structure": {"cell": {"a": 4.391, "b": 39.104, "c": 7.361}, "sites": [["Ba", "2a", 0, 0, 0], ["Ba", "4d", 0, 0.1134, 0.1506], ["Ba", "4d", 0, 0.1846, 0.6505], ["In", "4d", 0, 0.302, 0.6298], ["In", "4d", 0, 0.4458, 0.0092], ["Te", "4d", 0, 0.0893, 0.6524], ["Te", "4d", 0, 0.2407, 0.0633], ["S", "2b", 0, 0.5, 0.1831], ["S", "4d", 0, 0.3418, 0.8835], ["S", "4d", 0, 0.3474, 0.3977], ["S", "4d", 0, 0.4476, 0.6744]], "relaxed_in": "r²SCAN+rVV10", "starting_structure": "a measured one from the Crystallography Open Database"}, "values": {"band_gap_eV": 2.05, "gap_type": "direct", "valence_top_at": "Γ", "conduction_bottom_at": "Γ", "least_direct_gap_eV": 2.05, "band_gap_with_spin_orbit_eV": 1.97, "least_direct_gap_with_spin_orbit_eV": 1.97}, "measured": ["Measured: band gap 2.13 eV (optical absorption edge)."], "ground_state": {"method": "r²SCAN+rVV10", "program": "dft", "energy_above_hull_meV_per_atom": 1, "band_gap_eV": 1.66, "band_gap_with_spin_orbit_eV": 1.6, "magnetic_order": "none"}, "notes_on_the_results": {"notes": ["The valence bands are as high at the zone-boundary point k = (0, 1, 0), to within 0.01 eV."]}, "run_times": {"this_property": ["HSE06 single point with band energies (20 atoms, 36 k-points, bands at 2 k-points): 72 s on 32 vCPUs (AMD EPYC).", "HSE06 single point with band energies (20 atoms, 15 k-points, bands at 1 k-point): 40 s on 16 vCPUs (AMD EPYC).", "HSE06+SOC single point with band energies (20 atoms, 15 k-points, bands at 1 k-point): 13 min on 8 vCPUs (AMD EPYC).", "Together these used 2.5 vCPU-hours."]}}